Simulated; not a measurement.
{"material": "amorphous Al₂Zr₂O₇ on monolayer WSe₂", "family": "amorphous insulators on monolayer channels", "design": {"channel": "WSe2", "host": "Al", "guest": "Zr", "share": 0.5, "nitrogen": 0}, "what": "one periodic stack of amorphous Al₂Zr₂O₇ and monolayer WSe₂, with two interfaces", "formula": "Al24W12Zr24H8O88Se24", "method": "A stack is periodic, with one perfect trigonal prismatic sheet of 12 formula units between the two faces of a film of the insulator. The film was melted and quenched alone by the learned potential PET-MAD, with every mass set to 25 u, and four hydrogens on each face, which extra anions balance (two H₂O in an oxide). Restraints kept it within 21 Å, the anions apart, and each hydrogen on an anion near its face. That potential, with D3's dispersion, laid the sheet on the film and set the stack's height. Then r²SCAN+rVV10 relaxed its atoms for up to about eight steps at Γ, and r²SCAN at one other k-point lined up the sheet and the film's middle by the potentials at their atoms. The insulator's edges are medians over 6 cells of the glass alone, which PET-MAD quenched and r²SCAN relaxed. They are from PBE0 with 1/ε∞ of exact exchange, in one snapshot of PET-MAD's zero-point and 300 K vibrations. The sheet is cut from the 2H crystal, as r²SCAN+rVV10 relaxes that. Its edges are the free sheet's in HSE06, each moved as spin–orbit coupling moves r²SCAN's. The code is our DFT code, but for the crystal, the spin–orbit shifts and the glass's ε∞, which are VASP's.", "check_against_measurements": {"summary": "This method failed its check, against 20 barriers for holes by photoemission on MoS₂ and WS₂ of one or more layers. A change of insulator was 1.31 eV off (root mean square), where 0.5 was allowed and predicting no change gives 1.28. The values were 1.0 eV off, and the worst, one each of TiO₂ and ZnO, 2.5 eV. Three changes of channel on silica were 0.95 eV off, against 0.57. Six conduction edges by internal photoemission were from 0.4 eV too low to 1.4 eV too high. These figures are from before hydrogen was tethered to the anions in the melt. The channel's gap, which the barrier for electrons subtracts, is unchecked, as are the density, the permittivity and the bonds.", "properties": {}}, "caveats": ["The barriers rest on the dipoles of the film's faces, which the potential and the assumed amount of hydrogen set, and the standard errors leave that out. The potential feels no long-range field, and nothing keeps a film unpolarised. So a stack's barriers are for the film's middle, between faces whose own can differ by 2 eV. An insulator that is grown on a sheet may meet it quite differently, and its screening of the sheet's gap isn't included.", "A stack has a gap if r²SCAN gives it over 0.3 eV at its one k-point. The others are averaged in, and the mean is unsound if they are the majority.", "By our own rule, a cell is partly crystallised if its cations' strongest Bragg peak is over half a perfect crystal's. Glassy ones have 0.15 to 0.4 of it, and some lie between.", "The hybrid's gaps of these glasses can miss those of real films by about 2 eV either way. Silica's is 9.9 eV against a measured 8.9 (Afanas'ev and Stesmans, 2000).", "The quick quench leaves defects in some films, such as molecules of water, or silicon with under four anions."], "this_stack": {"electron_barrier_ev": 1.313, "hole_barrier_ev": 3.258, "r2scan_gap_at_one_k_point_ev": 2.25}, "mean_of_all_stacks": {"electron_barrier_ev": 1.216, "hole_barrier_ev": 3.355, "percent_with_a_gap": 100.0}, "partly_crystallised": false, "strongest_bragg_peak_of_the_cations": 0.198, "closest_pair_across_without_hydrogen": {"atoms": "Se–O", "angstrom": 3.02}, "hydrogens_on_no_anion": 0, "oxygens_with_two_or_more_hydrogens": 1, "quench_ps": 14.1, "structure_from_learned_potential": {"lattice_angstrom": [[11.424, 0.0, 0.0], [-5.712, 9.894, 0.0], [0.0, 0.0, 24.916]], "sites_fractional": [["W", 0.1833, 0.6714, 0.0548], ["Se", 0.8493, 0.3365, 0.9888], ["Se", 0.8505, 0.3385, 0.1219], ["W", 0.3492, 0.0041, 0.0556], ["Se", 0.0164, 0.6711, 0.988], ["Se", 0.0172, 0.6706, 0.1211], ["W", 0.1823, 0.1698, 0.0561], ["Se", 0.8499, 0.8386, 0.9887], ["Se", 0.8494, 0.8369, 0.1218], ["W", 0.3501, 0.5051, 0.0557], ["Se", 0.0161, 0.17, 0.9893], ["Se", 0.0161, 0.1712, 0.1226], ["W", 0.5161, 0.8379, 0.0557], ["Se", 0.1832, 0.5042, 0.9885], ["Se", 0.1829, 0.5049, 0.122], ["W", 0.516, 0.3355, 0.0556], ["Se", 0.1832, 0.0048, 0.9885], ["Se", 0.1821, 0.0031, 0.1226], ["W", 0.6824, 0.6714, 0.0548], ["Se", 0.3511, 0.3368, 0.9905], ["Se", 0.3496, 0.3376, 0.1226], ["W", 0.8491, 0.0044, 0.056], ["Se", 0.5158, 0.6715, 0.9886], ["Se", 0.5165, 0.6712, 0.1223], ["W", 0.6823, 0.1706, 0.0559], ["Se", 0.3503, 0.8384, 0.9886], ["Se", 0.3487, 0.837, 0.1222], ["W", 0.85, 0.5042, 0.0549], ["Se", 0.5161, 0.1698, 0.9888], ["Se", 0.5155, 0.17, 0.1227], ["W", 0.0167, 0.8376, 0.0551], ["Se", 0.6826, 0.5034, 0.9884], ["Se", 0.6814, 0.5031, 0.1204], ["W", 0.0164, 0.3373, 0.0554], ["Se", 0.6832, 0.005, 0.9893], ["Se", 0.6823, 0.0042, 0.1228], ["O", 0.5278, 0.4283, 0.2966], ["O", 0.5587, 0.9286, 0.4795], ["O", 0.2323, 0.6115, 0.3546], ["O", 0.8307, 0.1729, 0.8113], ["O", 0.2981, 0.7738, 0.5847], ["O", 0.1969, 0.3313, 0.8894], ["Zr", 0.1769, 0.4047, 0.3654], ["Zr", 0.9367, 0.1134, 0.6681], ["Al", 0.156, 0.4058, 0.597], ["O", 0.4076, 0.5281, 0.3555], ["O", 0.4996, 0.4242, 0.5045], ["O", 0.0166, 0.2097, 0.3904], ["Al", 0.6563, 0.3618, 0.754], ["O", 0.3431, 0.6787, 0.4862], ["O", 0.9396, 0.0159, 0.5926], ["Zr", 0.569, 0.4921, 0.6478], ["O", 0.2823, 0.4648, 0.7618], ["O", 0.8443, 0.6276, 0.2191], ["O", 0.9665, 0.7465, 0.6029], ["Zr", 0.2963, 0.0423, 0.4533], ["Al", 0.5309, 0.5066, 0.8001], ["O", 0.3995, 0.9725, 0.4049], ["Al", 0.4014, 0.1023, 0.7986], ["Zr", 0.629, 0.038, 0.8226], ["Al", 0.0669, 0.3629, 0.486], ["Al", 0.8222, 0.892, 0.3186], ["O", 0.0391, 0.3871, 0.8191], ["O", 0.4862, 0.2122, 0.3472], ["O", 0.0357, 0.6611, 0.295], ["Al", 0.0673, 0.583, 0.3451], ["O", 0.3953, 0.462, 0.6815], ["O", 0.9288, 0.4752, 0.6284], ["O", 0.2173, 0.6396, 0.7349], ["Zr", 0.38, 0.5222, 0.5063], ["O", 0.737, 0.3879, 0.2396], ["O", 0.4529, 0.7311, 0.676], ["O", 0.8386, 0.4124, 0.7654], ["O", 0.0927, 0.734, 0.8314], ["O", 0.2393, 0.1551, 0.412], ["O", 0.4506, 0.5421, 0.8557], ["O", 0.2299, 0.9987, 0.6149], ["O", 0.243, 0.9864, 0.7642], ["Al", 0.3238, 0.5741, 0.7023], ["O", 0.7206, 0.0655, 0.3988], ["Zr", 0.673, 0.3748, 0.3184], ["Zr", 0.3885, 0.3179, 0.356], ["O", 0.4349, 0.3457, 0.768], ["O", 0.4454, 0.2959, 0.6096], ["Zr", 0.8102, 0.2752, 0.6034], ["O", 0.7575, 0.9232, 0.6684], ["Al", 0.4265, 0.734, 0.606], ["O", 0.1445, 0.2016, 0.7807], ["Zr", 0.5841, 0.9526, 0.6792], ["O", 0.5925, 0.6689, 0.4654], ["Al", 0.209, 0.6771, 0.5261], ["Zr", 0.2368, 0.478, 0.8378], ["O", 0.7885, 0.5479, 0.4805], ["O", 0.6868, 0.5079, 0.7967], ["O", 0.0046, 0.6566, 0.729], ["O", 0.0781, 0.9075, 0.4509], ["O", 0.9281, 0.3793, 0.4742], ["Zr", 0.0763, 0.0026, 0.7518], ["Zr", 0.8667, 0.5722, 0.5656], ["O", 0.0072, 0.6165, 0.4091], ["Zr", 0.5115, 0.2607, 0.5357], ["O", 0.7024, 0.2302, 0.8689], ["O", 0.4193, 0.9588, 0.6719], ["O", 0.369, 0.1603, 0.858], ["O", 0.026, 0.1928, 0.4982], ["O", 0.7638, 0.1233, 0.5469], ["Al", 0.5056, 0.7181, 0.8383], ["O", 0.2475, 0.3403, 0.5653], ["Al", 0.5903, 0.999, 0.5424], ["O", 0.7489, 0.1454, 0.6624], ["O", 0.9763, 0.924, 0.6847], ["O", 0.6096, 0.8804, 0.8624], ["Al", 0.3994, 0.8314, 0.4449], ["O", 0.6943, 0.2001, 0.3178], ["Al", 0.2867, 0.3213, 0.7328], ["Al", 0.346, 0.946, 0.6092], ["O", 0.484, 0.7958, 0.3936], ["O", 0.3028, 0.1361, 0.5238], ["O", 0.6494, 0.4069, 0.6874], ["Zr", 0.753, 0.8325, 0.7423], ["O", 0.1874, 0.5051, 0.654], ["Al", 0.8644, 0.4674, 0.4405], ["O", 0.1508, 0.4936, 0.5391], ["O", 0.42, 0.9576, 0.8168], ["O", 0.8323, 0.9511, 0.4859], ["O", 0.224, 0.2917, 0.3211], ["Al", 0.91, 0.6966, 0.2865], ["Zr", 0.8536, 0.1806, 0.3404], ["O", 0.6318, 0.9337, 0.7556], ["Zr", 0.2444, 0.1729, 0.6025], ["O", 0.9874, 0.2667, 0.606], ["Al", 0.8888, 0.0756, 0.5363], ["O", 0.9212, 0.8496, 0.2833], ["O", 0.7679, 0.5855, 0.3264], ["O", 0.4867, 0.0642, 0.5652], ["O", 0.4338, 0.6011, 0.5777], ["O", 0.5133, 0.1885, 0.462], ["O", 0.5857, 0.6844, 0.7817], ["Al", 0.8598, 0.3406, 0.8291], ["Al", 0.6324, 0.537, 0.4613], ["O", 0.0005, 0.4008, 0.3383], ["O", 0.1705, 0.192, 0.6795], ["O", 0.7113, 0.6097, 0.5872], ["O", 0.7104, 0.3564, 0.5648], ["Zr", 0.8439, 0.8075, 0.6241], ["O", 0.2479, 0.8263, 0.4755], ["O", 0.9118, 0.0482, 0.7501], ["O", 0.8689, 0.9332, 0.3878], ["Zr", 0.5879, 0.1375, 0.3946], ["Al", 0.4096, 0.6834, 0.3399], ["Zr", 0.9057, 0.6315, 0.7954], ["O", 0.5722, 0.8908, 0.5953], ["Zr", 0.0246, 0.4965, 0.7033], ["O", 0.3348, 0.6881, 0.8336], ["Al", 0.6033, 0.5798, 0.3399], ["Al", 0.9891, 0.221, 0.7797], ["O", 0.4399, 0.737, 0.2743], ["O", 0.6613, 0.7554, 0.3439], ["O", 0.8901, 0.4977, 0.8626], ["O", 0.9924, 0.2963, 0.7156], ["Zr", 0.6752, 0.8591, 0.4274], ["O", 0.7419, 0.3549, 0.3959], ["O", 0.0384, 0.6518, 0.5176], ["O", 0.9088, 0.8216, 0.7858], ["O", 0.2177, 0.4189, 0.447], ["Zr", 0.2473, 0.792, 0.7864], ["O", 0.8277, 0.0374, 0.2934], ["Zr", 0.0186, 0.0613, 0.4345], ["O", 0.568, 0.1895, 0.7723], ["O", 0.7158, 0.6855, 0.6865], ["O", 0.5743, 0.4686, 0.3974], ["Al", 0.0706, 0.7502, 0.4577], ["H", 0.778, 0.6502, 0.2071], ["H", 0.5256, 0.8142, 0.2658], ["H", 0.7979, 0.52, 0.2226], ["H", 0.7733, 0.3329, 0.2273], ["H", 0.332, 0.2187, 0.8536], ["H", 0.646, 0.2638, 0.8827], ["H", 0.9616, 0.544, 0.8884], ["H", 0.2684, 0.3308, 0.9097]]}, "structure_after_r2scan": {"lattice_angstrom": [[11.424, 0.0, 0.0], [-5.712, 9.894, 0.0], [0.0, 0.0, 24.916]], "sites_fractional": [["W", 0.2039, 0.6649, 0.0471], ["Se", 0.8701, 0.33, 0.981], ["Se", 0.8708, 0.3321, 0.1146], ["W", 0.3685, 0.9969, 0.0479], ["Se", 0.0371, 0.665, 0.9802], ["Se", 0.0378, 0.6645, 0.1141], ["W", 0.2017, 0.163, 0.048], ["Se", 0.8696, 0.8318, 0.9805], ["Se", 0.8693, 0.8302, 0.1145], ["W", 0.3702, 0.4985, 0.0472], ["Se", 0.0344, 0.1619, 0.9811], ["Se", 0.0363, 0.1645, 0.1153], ["W", 0.5366, 0.832, 0.0477], ["Se", 0.2032, 0.4983, 0.9798], ["Se", 0.2038, 0.4984, 0.1142], ["W", 0.5368, 0.3297, 0.0477], ["Se", 0.2027, 0.9976, 0.9803], ["Se", 0.2019, 0.9967, 0.1151], ["W", 0.7024, 0.6641, 0.047], ["Se", 0.3713, 0.33, 0.9821], ["Se", 0.3698, 0.3313, 0.1146], ["W", 0.8691, 0.9977, 0.0484], ["Se", 0.5368, 0.6662, 0.9804], ["Se", 0.5364, 0.6645, 0.1145], ["W", 0.7028, 0.1641, 0.0483], ["Se", 0.3708, 0.8323, 0.9802], ["Se", 0.3691, 0.8304, 0.1148], ["W", 0.8704, 0.4982, 0.0472], ["Se", 0.5355, 0.1624, 0.9813], ["Se", 0.5355, 0.1634, 0.1152], ["W", 0.0365, 0.831, 0.0474], ["Se", 0.7025, 0.4968, 0.98], ["Se", 0.702, 0.4965, 0.1133], ["W", 0.0372, 0.3306, 0.0475], ["Se", 0.7039, 0.9992, 0.9811], ["Se", 0.7025, 0.9976, 0.1155], ["O", 0.5238, 0.4306, 0.2995], ["O", 0.5543, 0.9317, 0.4814], ["O", 0.2286, 0.6146, 0.3589], ["O", 0.8244, 0.171, 0.8151], ["O", 0.294, 0.7773, 0.5874], ["O", 0.1967, 0.3145, 0.8839], ["Zr", 0.1726, 0.4078, 0.3689], ["Zr", 0.9336, 0.1165, 0.6705], ["Al", 0.1523, 0.4089, 0.6002], ["O", 0.4027, 0.5291, 0.3598], ["O", 0.496, 0.428, 0.5063], ["O", 0.0112, 0.2139, 0.3937], ["Al", 0.6498, 0.3601, 0.7546], ["O", 0.3393, 0.6815, 0.489], ["O", 0.9328, 0.0165, 0.5949], ["Zr", 0.5619, 0.4966, 0.65], ["O", 0.2685, 0.465, 0.7643], ["O", 0.8542, 0.6284, 0.2179], ["O", 0.9629, 0.7483, 0.6061], ["Zr", 0.2925, 0.0446, 0.455], ["Al", 0.5216, 0.5046, 0.8014], ["O", 0.3956, 0.9741, 0.4072], ["Al", 0.3951, 0.1042, 0.8002], ["Zr", 0.6223, 0.0376, 0.8261], ["Al", 0.0628, 0.3647, 0.4899], ["Al", 0.8203, 0.8949, 0.3199], ["O", 0.0317, 0.3843, 0.8228], ["O", 0.4835, 0.2165, 0.3511], ["O", 0.0387, 0.672, 0.2994], ["Al", 0.0641, 0.5868, 0.3481], ["O", 0.39, 0.469, 0.6845], ["O", 0.9232, 0.4755, 0.6299], ["O", 0.2088, 0.6452, 0.7371], ["Zr", 0.3759, 0.5248, 0.5097], ["O", 0.7402, 0.3905, 0.243], ["O", 0.4468, 0.7359, 0.6793], ["O", 0.8301, 0.409, 0.7674], ["O", 0.083, 0.7357, 0.8314], ["O", 0.2344, 0.1576, 0.4144], ["O", 0.4441, 0.5409, 0.8576], ["O", 0.2251, 0.0032, 0.6167], ["O", 0.2355, 0.9862, 0.7671], ["Al", 0.3172, 0.5791, 0.7059], ["O", 0.718, 0.0678, 0.4009], ["Zr", 0.6694, 0.3751, 0.3204], ["Zr", 0.3854, 0.3234, 0.3582], ["O", 0.4226, 0.3458, 0.7692], ["O", 0.4391, 0.2998, 0.6111], ["Zr", 0.8062, 0.2763, 0.6036], ["O", 0.7523, 0.9255, 0.6709], ["Al", 0.4218, 0.7369, 0.6092], ["O", 0.1352, 0.1987, 0.78], ["Zr", 0.5797, 0.9591, 0.6811], ["O", 0.5921, 0.6744, 0.4677], ["Al", 0.2052, 0.6804, 0.5288], ["Zr", 0.2291, 0.4741, 0.8421], ["O", 0.7847, 0.5498, 0.4831], ["O", 0.6766, 0.5045, 0.7977], ["O", 0.9833, 0.6483, 0.7285], ["O", 0.0748, 0.9103, 0.4532], ["O", 0.9232, 0.3816, 0.4796], ["Zr", 0.0642, 0.9963, 0.7568], ["Zr", 0.8627, 0.5747, 0.5688], ["O", 0.0027, 0.617, 0.4126], ["Zr", 0.5071, 0.2639, 0.5378], ["O", 0.6919, 0.2328, 0.8688], ["O", 0.4149, 0.9643, 0.674], ["O", 0.3688, 0.1705, 0.8587], ["O", 0.0224, 0.1944, 0.5013], ["O", 0.7586, 0.1227, 0.5484], ["Al", 0.4979, 0.7155, 0.8408], ["O", 0.2457, 0.3474, 0.5665], ["Al", 0.5844, 0.0007, 0.5445], ["O", 0.7441, 0.1495, 0.6634], ["O", 0.975, 0.9296, 0.6871], ["O", 0.6049, 0.8783, 0.8634], ["Al", 0.3954, 0.8328, 0.4471], ["O", 0.686, 0.1979, 0.3206], ["Al", 0.2765, 0.3238, 0.7338], ["Al", 0.3406, 0.9497, 0.6114], ["O", 0.481, 0.7981, 0.3958], ["O", 0.2979, 0.1392, 0.5252], ["O", 0.6421, 0.41, 0.6888], ["Zr", 0.7415, 0.8337, 0.7449], ["O", 0.1819, 0.5087, 0.6567], ["Al", 0.8601, 0.4681, 0.4438], ["O", 0.1475, 0.4976, 0.5424], ["O", 0.4143, 0.9613, 0.8216], ["O", 0.83, 0.9533, 0.4871], ["O", 0.2191, 0.2953, 0.3242], ["Al", 0.909, 0.699, 0.2861], ["Zr", 0.85, 0.1846, 0.3424], ["O", 0.6229, 0.9361, 0.7576], ["Zr", 0.2384, 0.176, 0.6033], ["O", 0.984, 0.2693, 0.6077], ["Al", 0.8832, 0.0749, 0.5382], ["O", 0.9134, 0.8487, 0.2829], ["O", 0.7659, 0.5861, 0.3256], ["O", 0.4814, 0.0668, 0.5671], ["O", 0.4329, 0.6057, 0.5809], ["O", 0.51, 0.1915, 0.4644], ["O", 0.5743, 0.6822, 0.7829], ["Al", 0.8523, 0.3398, 0.8313], ["Al", 0.6297, 0.5415, 0.4636], ["O", 0.9972, 0.4051, 0.3408], ["O", 0.1634, 0.2049, 0.6774], ["O", 0.7076, 0.613, 0.59], ["O", 0.7052, 0.3579, 0.5664], ["Zr", 0.8404, 0.81, 0.6275], ["O", 0.2436, 0.8284, 0.4777], ["O", 0.9028, 0.0474, 0.7523], ["O", 0.8682, 0.9362, 0.3892], ["Zr", 0.5837, 0.1384, 0.397], ["Al", 0.405, 0.6838, 0.3432], ["Zr", 0.8942, 0.6291, 0.7966], ["O", 0.5664, 0.8943, 0.598], ["Zr", 0.0173, 0.4975, 0.705], ["O", 0.3281, 0.687, 0.8363], ["Al", 0.6047, 0.5836, 0.3416], ["Al", 0.9816, 0.2204, 0.7822], ["O", 0.433, 0.7316, 0.2772], ["O", 0.6601, 0.758, 0.3465], ["O", 0.8832, 0.4981, 0.8629], ["O", 0.984, 0.2965, 0.7183], ["Zr", 0.6733, 0.8619, 0.4286], ["O", 0.7416, 0.3561, 0.3979], ["O", 0.0348, 0.6552, 0.5206], ["O", 0.8955, 0.8186, 0.7879], ["O", 0.2129, 0.4214, 0.4507], ["Zr", 0.2441, 0.7938, 0.7913], ["O", 0.8263, 0.0417, 0.2961], ["Zr", 0.0161, 0.0651, 0.4365], ["O", 0.5589, 0.1877, 0.7715], ["O", 0.709, 0.6888, 0.6889], ["O", 0.5763, 0.4744, 0.3993], ["Al", 0.0658, 0.7524, 0.4606], ["H", 0.7932, 0.653, 0.2014], ["H", 0.5117, 0.8132, 0.2661], ["H", 0.8038, 0.522, 0.2218], ["H", 0.7567, 0.3245, 0.2261], ["H", 0.3373, 0.2329, 0.8508], ["H", 0.6346, 0.2665, 0.8816], ["H", 0.9495, 0.5444, 0.8907], ["H", 0.2624, 0.3069, 0.906]]}, "definitions": "The barrier for holes is the channel's valence edge less the insulator's, and that for electrons is the insulator's conduction edge less the channel's. By our own rule, the glass's valence edge passes over one filled level for every 20 anions, which in oxides usually puts it 0.2 to 0.7 eV under the highest, and with nitrogen can put it further. Its conduction edge passes over up to as many empty levels that are spread over fewer than ten atoms.", "run_times": ["r²SCAN and HSE06 on the channel in our DFT code, 2 runs (3 to 12 atoms): 24 to 45 s each on 16 vCPUs (AMD EPYC, Intel Xeon).", "melt, quench and vibrations of the glass with PET-MAD, 6 runs (110 atoms): 1,083 to 4,447 s each on 4 vCPUs (AMD EPYC, Intel Xeon).", "r²SCAN relaxation of the glass in our DFT code, 6 runs (110 atoms): 102 to 348 s each on 16 vCPUs (AMD EPYC, Intel Xeon).", "levels of the glass in our DFT code, once with HSE06 and twice with dielectric-dependent PBE0, 6 runs (110 atoms): 188 to 1,112 s each on 16 vCPUs (AMD EPYC, Intel Xeon).", "melt and quench of the film with PET-MAD, 16 runs (144 atoms): 2,240 to 4,421 s each on 4 vCPUs (AMD EPYC).", "relaxation of the sheet on the film with PET-MAD and D3, 16 runs (180 atoms): 433 to 781 s each on 4 vCPUs (AMD EPYC).", "r²SCAN+rVV10 relaxation of the stack in our DFT code, 16 runs (180 atoms): 71 to 317 s each on 16 vCPUs (AMD EPYC, Intel Xeon)."]}